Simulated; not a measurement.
{"formula": "Mg8In5Sn", "space_group": "I-4", "property": "plasma frequency and Fermi velocity", "method": {"name": "r²SCAN", "program": "The DFT code and BoltzTraP2 26.3.1", "known_error": "In our tests on 28 metals, its plasma frequencies missed the measured ones by 13% in the median and were mostly too high, most of all in the magnets Fe and FeSn, at 1.7 and 2.6 times the measured."}, "notes": ["BoltzTraP2 interpolated the bands from 657 irreducible k-points. The sums over the Fermi surface are at 300 K, without spin–orbit coupling. The plasma frequency is Drude's, unscreened. All electrons are taken to have one mean free path λ, which isn't calculated. Correlations that make electrons heavier are left out."], "values": {"plasma_frequency_eV": 4.49, "rms_fermi_velocity_1e5_m_per_s": 7.0, "resistivity_times_mean_free_path_1e-16_ohm_m2": 19.0, "lowest_plasma_frequency_eV": 4.29, "highest_plasma_frequency_eV": 4.87, "resistivity_times_mean_free_path_along_best_axis_1e-16_ohm_m2": 17.3, "resistivity_times_mean_free_path_along_worst_axis_1e-16_ohm_m2": 20.0}, "structure": {"cell": {"a": 8.69, "c": 8.907}, "sites": [["Mg", "8g", 0.0647, 0.3271, 0.9169], ["Mg", "8g", 0.0948, 0.1813, 0.252], ["In", "2a", 0, 0, 0], ["In", "8g", 0.1059, 0.2151, 0.5836], ["Sn", "2c", 0, 0.5, 0.25]], "relaxed_in": "r²SCAN", "starting_structure": "a calculated one from the Alexandria database"}, "ground_state": {"method": "r²SCAN", "program": "dft", "energy_above_hull_meV_per_atom": 107, "magnetic_order": "none"}, "notes_on_the_results": {"notes": ["The plasma frequency is 4.29 eV in the ab plane and 4.87 along c, with a root mean square of 4.49. On their own k-mesh, these sums have 0.38 states per eV and atom at the Fermi level.", "The resistivity times λ is 20.0 × 10⁻¹⁶ Ω m² in the ab plane and 17.3 along c, with a harmonic mean of 19.0."]}, "run_times": {"this_property": ["r²SCAN single point with band energies, 7 runs (14 atoms, 192 k-points): from 16 s (bands at 36 k-points) to 98 s (bands at 657 k-points) on 16 vCPUs (Intel Xeon), summing to 6.0 min.", "BoltzTraP2, band interpolation and Boltzmann transport, 4 runs (14 atoms): from 6 s (6 bands, 105 irreducible k-points) to 8 s (7 bands, 657 irreducible k-points) on 4 vCPUs (AMD EPYC), summing to 30 s.", "Together these used 97 vCPU-minutes."]}}